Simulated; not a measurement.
{"formula": "Y4Rh2IrCu", "space_group": "P4/mmm", "property": "orbital make-up of the electronic states", "method": {"name": "r²SCAN, with Löwdin's projections of the states", "program": "our DFT code", "known_error": "In our tests on 61 crystals, our DFT code and VASP agreed within 0.05 eV on a centre and 1 point on a share nine times in ten, but another choice of orbitals often changes a share by 10 to 60% of itself, and typically moves a centre by 0.1 eV, or by 0.3 for an early metal's d and 0.7 for a metal's p."}, "notes": ["Our DFT code projects the states on free atoms' orbitals, made orthogonal by Löwdin's method, and our own script averages over energy, so counts and shares are approximate.", "A shell's centre is the mean energy of the middle 80% of its filled states, over all its element's atoms, and its marks are the means around their 10% and 90% points. Its count includes its share of the bonds, so a formally empty shell has one too.", "Energies are from the Fermi level, and states are counted down to −12 eV, or −17 for Y 4d. A shell may have gaps between its marks, so its centre is a mean and needn't be a level. Weight in a distant band can pull a mark far out, and the centre too.", "Densities of states are of both spins, and are converged to about 5%, except beside narrow peaks and in dips. Those at the Fermi level are averaged over about 0.1 eV, so beside a steep edge they take in its tail.", "The rest of the states lies in shells that aren't named, such as most elements' outer s, or in no orbital, as between the atoms. Most metals' empty p shells aren't projected on, so their neighbours' counts and shares take in part of that weight.", "The d shell of Y is wide enough to take in part of the neighbours' states, so its weight in the filled states and at the Fermi level can be too high.", "These states are calculated without spin–orbit coupling, which would split Ir 5d."], "structure": {"cell": {"a": 4.87, "c": 6.798}, "sites": [["Y", "4i", 0, 0.5, 0.2535], ["Rh", "1a", 0, 0, 0], ["Rh", "1d", 0.5, 0.5, 0.5], ["Ir", "1b", 0, 0, 0.5], ["Cu", "1c", 0.5, 0.5, 0]], "relaxed_in": "r²SCAN", "starting_structure": "a calculated one from the Open Quantum Materials Database"}, "values": {"filled_shells": {"Y 4d": {"electrons_per_atom": 2.1, "centre_eV": -2.51, "lower_mark_eV": -4.1, "upper_mark_eV": -0.6}, "Rh 4d": {"electrons_per_atom": 8.4, "centre_eV": -2.37, "lower_mark_eV": -3.5, "upper_mark_eV": -1.4}, "Ir 5d": {"electrons_per_atom": 8.1, "centre_eV": -2.66, "lower_mark_eV": -3.6, "upper_mark_eV": -1.5}, "Cu 3d": {"electrons_per_atom": 9.7, "centre_eV": -3.27, "lower_mark_eV": -3.6, "upper_mark_eV": -2.5}}, "states_at_the_fermi_level_per_eV_per_atom": 0.52, "mean_states_per_eV_per_atom_in_ranges_from_the_fermi_level": {"−1.5 to 0 eV": 0.46, "−0.3 to 0 eV": 0.57, "0 to 0.3 eV": 0.53, "0 to 1.5 eV": 0.64}, "shares_at_the_fermi_level_percent": {"Y 4d": 43, "Rh 4d": 21, "Ir 5d": 12, "Cu 3d": 3, "the rest": 21}, "states_at_the_fermi_level_per_eV_per_atom_of_its_element": {"Y 4d": 0.45, "Rh 4d": 0.44, "Ir 5d": 0.5, "Cu 3d": 0.11}}, "ground_state": {"method": "r²SCAN", "program": "our DFT code", "energy_above_hull_meV_per_atom": 41, "magnetic_order": "none"}, "notes_on_the_results": {"notes": ["Within 1.5 eV of the Fermi level the density of states, per eV and atom and averaged over about 0.1 eV, is highest (0.94) at the upper end of that range. Within 1.5 eV of the Fermi level it is lowest (0.28) at −0.60 eV."]}, "run_times": {"this_property": ["Our DFT code, r²SCAN single point with density of states (8 atoms, 294 k-points, 1,960-point k-mesh for the density of states): 15 s on 16 vCPUs (AMD EPYC)."]}}